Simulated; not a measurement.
{"formula": "Pd3As2S8", "space_group": "P-3m1", "property": "relaxed structure and formation energy", "method": {"name": "r²SCAN+rVV10", "program": "dft", "known_error": "On layered crystals in our tests, it missed measured formation enthalpies by 0.08 eV per atom and volumes by 1.9% on average. Its competing phases and elements may have used any of our builds. Put on one zero, their energies agreed within 0.13 meV per atom in nine of ten, but about one magnetic run in fifty ended in another state."}, "notes": ["A learned potential took the relaxation's first steps, and DFT finished it. No distortion of lower symmetry was looked for, except any that an order of spins or orbitals brings, so the crystal may be unstable against one.", "The hull is built from a list of measured and predicted phases of these elements, in the same method. Most of those were relaxed by a learned potential and then loosely by DFT, which in a few left the potential's cell as it was.", "In our tests the cohesive energies of 22 transition metals missed by 0.4 eV per atom on average, and a compound carries its elements' errors in proportion.", "A label such as S1 counts that element's sites, in the structure's order.", "The formation energy is relative to fcc Pd (ferromagnetic in r²SCAN+rVV10, unlike the real metal; the moments lower that metal by about 10 meV per Pd atom), grey As and orthorhombic S₈.", "Our list of phases has no other structure of this formula, so none was compared.", "The gap in r²SCAN+rVV10 is typically 20 to 30% too narrow, by our tests."], "structure": {"cell": {"a": 6.901, "c": 7.436}, "sites": [["Pd", "3e", 0.5, 0, 0], ["As", "2d", "1/3", "2/3", 0.3429], ["S", "2d", "1/3", "2/3", 0.6177], ["S", "6i", 0.1751, 0.8249, 0.1769]], "relaxed_in": "r²SCAN+rVV10", "before_relaxation": {"source": "a calculated one from the Open Quantum Materials Database", "space_group": "P-3m1", "cell": {"a": 7.096, "c": 7.599}, "sites": [["Pd", "3e", 0.5, 0, 0], ["As", "2d", "1/3", "2/3", 0.3353], ["S", "2d", "1/3", "2/3", 0.6063], ["S", "6i", 0.1783, 0.8217, 0.1695]]}}, "values": {"formation_energy_eV_per_atom": -0.207, "energy_above_hull_meV_per_atom": 91, "cohesive_energy_eV_per_atom": 3.6, "band_gap_eV": 1.29, "gap_is_direct": false, "least_direct_gap_eV": 1.35, "density_g_per_cm3": 3.93, "volume_Å3_per_atom": 23.59, "magnetic_order": "none", "dimensions_of_bonding": 2, "is_polar": false, "nearest_neighbours_Å": {"As–S": 2.04, "Pd–S": 2.35}, "neighbours": {"Pd": "4 S at 2.35 Å [PdS₄ square]", "As": "4 S (1 at 2.04 and 3 at 2.26 Å)", "S1": "1 As at 2.04 Å", "S2": "1 As at 2.26 Å and 2 Pd at 2.35 Å"}, "shortest_distances_of_other_pairs_Å": {"Pd–Pd": 3.45}, "lowest_mixture_of_other_formulas": [{"formula": "PdS2", "space_group": "Pbca", "share_of_atoms": 0.6, "formation_energy_eV_per_atom": -0.343, "structure_is_from": "the Materials Project"}, {"formula": "As2S3", "space_group": "P2_1/c", "share_of_atoms": 0.308, "formation_energy_eV_per_atom": -0.172, "structure_is_from": "the Materials Project"}, {"formula": "PdAsS", "space_group": "P2_13", "share_of_atoms": 0.092, "formation_energy_eV_per_atom": -0.428, "structure_is_from": "the Materials Project"}], "energy_above_that_mixture_meV_per_atom": 91}, "notes_on_the_results": {"notes": ["Through its 4 S, Pd shares edges with 2 As, and corners with 4 Pd (Pd–S–Pd 95°). Through its 4 S, As shares edges with 3 Pd.", "The strongest bonds, judged by their lengths, form layers, and the shortest contact between those is Pd–S at 3.47 Å.", "No moments survive from a start with parallel spins.", "The band gap is indirect, from A to a point near k = (0, 0, 0.3). At their nearest, the two edges' k-points lie 0.17 Å⁻¹ apart. The least direct gap lies at a point near k = (0, 0, 0.4). Here k is in the reciprocal axes of the conventional cell."]}, "run_times": {"relaxation_and_ground_state": ["The learned potential PET-MAD, first guess at the structure, which DFT may not use (13 atoms): 21 s on 4 vCPUs (AMD EPYC).", "r²SCAN+rVV10 single point (13 atoms, 36 k-points, spin-polarised): 14 s on 4 vCPUs (AMD EPYC).", "r²SCAN+rVV10 relaxation (13 atoms, 36 k-points, 7 steps): 18 s on 4 vCPUs (AMD EPYC).", "r²SCAN+rVV10 relaxation (13 atoms, 144 k-points, 2 steps): 7 s on 16 vCPUs (AMD EPYC).", "r²SCAN+rVV10 single point with band energies (13 atoms, 36 k-points, bands at 40 k-points): 7 s on 16 vCPUs (AMD EPYC).", "r²SCAN+rVV10 single point with band energies, 2 runs (13 atoms, 36 k-points): 8 s (bands at 7 k-points) and 14 s (bands at 25 k-points) on 4 vCPUs (AMD EPYC).", "Together these used 8.7 vCPU-minutes."]}}